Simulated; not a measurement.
{"fragment": "SiH2F2", "formula": "SiH2F2", "face": "Mo(321)", "about": "Part of a network of reactions for the thermal atomic layer deposition of Mo on itself. The slab was cut from the crystal at rev-vdW-DF2's lattice (a = 3.149 Å), and is 8.2 Å thick, with its lowest 45% of atoms held. It has narrow (110) terraces, between close-packed steps. In rev-vdW-DF2's tests of this slab with Cl, CO and an adatom, a finer k-mesh than the energies' moved an energy of adsorption by up to 0.02 eV (0.9%), a wider cell (where the site was the same) by 0.010 eV (0.5%), and more held layers by 0.007 eV (0.4%), where the percentages are of those energies' mean size.", "method": "Plane-wave PAW DFT. rev-vdW-DF2 made the structures and vibrations, from starts that learned potentials proposed, and r²SCAN+rVV10, optB88-vdW and RPBE are single points on those structures. optB88-vdW is close kin to rev-vdW-DF2, so their agreement shows little, and RPBE has no dispersion, so it binds large fragments too weakly. A star marks what is adsorbed. Each fragment is alone in its cell on a clean face, where a film that grows is crowded and rough. Energies are electronic, with no zero-point energy unless they say so. The slab is Mo66, with its lowest 30 atoms held, in a cell of 1.11 nm² by 25 Å, with a dipole correction. Its k-mesh is 2×2 shifted for structures and 3×3 for energies, which are extrapolated from a Gaussian smearing of 0.2 eV. Each energy had a search for lower electronic states. rev-vdW-DF2's also tested for a magnet, and the other methods have spin only where it found one. Free molecules and solids were relaxed in rev-vdW-DF2 too, in cells and meshes of their own, and each method has one cutoff for them and the slab. Atoms count as bonded within 1.22 times the sum of their covalent radii plus 0.1 Å, and hollows of different stacking aren't told apart. Wavenumbers are with the slab held still, so by the reduced mass the stretch of a bond to one of its atoms is too low, by up to about half where that atom is much the lighter.", "search": "The learned potential PET-MAD relaxed 112 starts, which were made by bringing the free molecule down onto the face, and as that could put its centre on the slab, 48 more that were docked. It then tried 64 changes to the lowest. Another learned potential relaxed 144 more starts. DFT relaxed 5 of the proposed structures.", "known_errors": ["Against 9 binding energies of H, O and small molecules on Ru, Rh and Ir, derived from measurements, the mean absolute error was 0.33 eV (29% of the mean size) in rev-vdW-DF2, 0.49 (43%) in r²SCAN+rVV10, 0.33 (29%) in optB88-vdW and 0.29 (25%) in RPBE. In rev-vdW-DF2, all of them were too strong. RPBE's error is mostly that of NH₃ and two alkanes, which it binds too weakly or not at all. In rev-vdW-DF2, 7 differences between them of over 0.2 eV (0.61 on average) were 25% off, and 100% had the right sign. So rev-vdW-DF2 missed our pass mark (0.2 eV and 25%, with differences under 50% off and 85% right in sign). Trends between faces are barely tested. No measured case had a halogen, a precursor or a large ligand, or was on Mo or a compound.", "A random 75 early fragments were searched again, about three times as hard and from another seed. In rev-vdW-DF2 that found a state over 0.1 eV lower (3% of a mean formation energy) in 6 of them, by at most 0.8 eV. The larger ones among them had had about 50 to 65 starts on PET-MAD, where later ones have 112."], "first_starts_that_became_something_else_on_PET-MAD": {"SiHF2* + H*": 67, "SiF2* + 2 H*": 15}, "adsorption_energy_eV": {"reaction": "SiH2F2(g) → SiH2F2*", "rev-vdW-DF2": -2.02, "r²SCAN+rVV10": -2.33, "optB88-vdW": -1.91, "RPBE": -1.35, "range": "0.98 eV, 52% of their mean size (0.42 eV without RPBE)", "signs": "agree"}, "formation_energy_eV": {"reaction": "2 HF(g) + SiH4(g) → SiH2F2* + 2 H2(g)", "rev-vdW-DF2": -4.49, "r²SCAN+rVV10": -4.94, "optB88-vdW": -4.5, "RPBE": -3.57, "range": "1.37 eV, 31% of their mean size (0.45 eV without RPBE)", "signs": "agree"}, "desorption": {"about": "Whole, by detailed balance with an ideal gas, assuming that every collision sticks with no barrier, on 15 sites a nm². It may react sooner. The adsorbate's atoms vibrate harmonically on a rigid slab, with imaginary modes and those under 50 cm⁻¹ raised to that, which understates the entropy of what is loosely bound.", "°C": [200, 300, 400], "rev-vdW-DF2_zero_point_change_on_adsorbing_eV": -0.07, "free_energy_of_adsorption_at_10_Pa_eV": {"rev-vdW-DF2": [-0.85, -0.61, -0.36], "r²SCAN+rVV10": [-1.17, -0.92, -0.68], "optB88-vdW": [-0.75, -0.5, -0.26], "RPBE": [-0.19, 0.06, 0.31]}, "log10_rate_constant_per_s": {"rev-vdW-DF2": [-5.1, -1.4, 1.2], "r²SCAN+rVV10": [-8.5, -4.2, -1.2], "optB88-vdW": [-4.0, -0.4, 2.0], "RPBE": [2.0, 4.5, 6.2], "range": [10.5, 8.7, 7.4], "range_without_RPBE": [4.5, 3.8, 3.2]}}, "in_rev-vdW-DF2": {"bonded": "Si to 2 Mo; H to 1 Mo (×2)", "bonds_to_the_slab_Å": {"Si2–Mo(s)": [2.52, 2.53], "H3–Mo(s)": [1.84], "H4–Mo(s)": [1.84]}, "own_bonds_Å": {"F1–Si2": 1.62, "Si2–H3": 1.74, "Si2–H4": 1.74, "Si2–F5": 1.64}, "bader_charge_e": -0.72, "bader_charges_e": {"F1": -0.86, "Si2": 2.04, "H3": -0.5, "H4": -0.5, "F5": -0.88}, "work_function_eV": {"clean": 4.45, "with_it": 4.8}, "d_band_centre_of_the_bonded_atoms_when_clean_eV": -0.21, "largest_move_of_a_slab_atom_Å": 0.08, "wavenumbers_cm-1": "41 77 112 164 203 305 358 448 491 737 804 908 953 1503 1514", "poses_and_their_eV_above_it_on_the_structures_mesh": [["Si to 2 Mo; H to 1 Mo (×2)", 0.0], ["Si to 3 Mo; H to 1 Mo (×2)", 0.02], ["F to 1 Mo; Si to 4 Mo; H to 1 Mo (×2)", 0.03]], "structure_Å": "F1 0.00 0.00 2.67; Si2 -0.67 -0.56 1.30; H3 0.49 -1.80 0.94; H4 -1.72 0.81 1.09; F5 -1.76 -1.61 1.94; Mo(s) 0.85 -0.98 -0.67; Mo(s) -1.17 0.92 -0.67"}, "doubts": ["Some of these results are doubtful; see the notes after them."], "notes_on_the_results": {"doubts": ["In DFT 1 of its 5 starts didn't stay whole, and the lowest of those became SiHF2* + H*, so this minimum may be a high and short-lived one, whose energy is no guide to how strongly the face binds it."]}, "run_times": ["a search for a fragment's poses with the learned potential PET-MAD (71 atoms): 591 s on 16 vCPUs (AMD EPYC).", "relaxations with a learned potential, and not DFT (71 atoms): 26 s on one shared H100.", "rev-vdW-DF2 relaxation of a slab, 6 runs (66 to 71 atoms): 29 to 183 s each on 16 vCPUs (AMD EPYC, Intel Xeon).", "rev-vdW-DF2 single point on a slab, with a search for lower electronic states, 4 runs (66 to 71 atoms): 16 to 426 s each on 16 vCPUs (AMD EPYC, Intel Xeon).", "r²SCAN+rVV10 single point on a slab, with a search for lower electronic states, 2 runs (66 to 71 atoms): 117 to 317 s each on 16 vCPUs (AMD EPYC, Intel Xeon).", "optB88-vdW single point on a slab, with a search for lower electronic states, 2 runs (66 to 71 atoms): 36 to 89 s each on 16 vCPUs (AMD EPYC).", "RPBE single point on a slab, with a search for lower electronic states, 2 runs (66 to 71 atoms): 34 to 44 s each on 16 vCPUs (AMD EPYC).", "rev-vdW-DF2 force constants of an adsorbate by finite differences in the DFT code (71 atoms): 584 s on 16 vCPUs (Intel Xeon)."]}